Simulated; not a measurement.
{"formula": "C12H24N3O12Sm", "space_group": "R3", "property": "electric field gradients and quadrupole couplings", "method": {"name": "r²SCAN+rVV10", "program": "our DFT code", "known_error": "In our tests on 74 crystals, 83 quadrupole couplings of various elements lay typically 10% from the measured ones, and within 25% four times in five, though small ones can be far off."}, "notes": ["The gradients are for atoms at rest. Vzz is the tensor's principal value of largest size. A coupling is the size of eQVzz/h, for the isotope's tabulated quadrupole moment Q (Stone, IAEA, INDC(NDS)-0833, 2021). A site's number counts its element's sites in the structure's order.", "Our tests had no ²H, and no ¹⁴N in a molecule. Where water or a CH₃, NH₃ or NH₄ group turns, a measured coupling is an average, and can be far smaller.", "Any hyperfine field from the 4f moments of Sm is left out.", "The remaining notes are on the crystal's structure and ground state.", "Sm is calculated as trivalent, with its 4f electrons held in the core, so their moment and levels are left out. Its PAW file is pslibrary's, regenerated with an added f projector that was set by agreement with VASP.", "Sm's empty 4f level may really lie below the conduction band, and narrow the gap.", "The gap in r²SCAN+rVV10 is usually too narrow, unless a real 4f level lies inside it."], "structure": {"cell": {"a": 16.011, "c": 5.942}, "sites": [["N", "9b", 0.0707, 0.8157, 0.006], ["H", "9b", 0.0093, 0.1126, -0.0306], ["H", "9b", 0.0283, 0.3966, 0.8397], ["H", "9b", 0.0282, 0.4853, 1.0169], ["H", "9b", 0.0185, 0.7307, 0.7154], ["H", "9b", 0.0435, 0.8261, 0.1511], ["H", "9b", 0.1517, 0.7302, 0.5244], ["H", "9b", 0.1426, 0.4145, 0.2241], ["H", "9b", 0.1877, 0.0591, 0.1385], ["Sm", "3a", 0, 0, 0.3938], ["C", "9b", 0.0139, 0.5016, 0.6591], ["C", "9b", 0.0118, 0.7863, 0.8065], ["C", "9b", 0.0327, 0.8672, 0.6429], ["C", "9b", 0.1126, 0.3372, 0.1998], ["O", "9b", -0.0036, 0.8439, 0.4488], ["O", "9b", 0.0452, 0.1243, 0.7025], ["O", "9b", 0.1169, 0.0206, 0.1202], ["O", "9b", 0.1588, 0.3599, 0.8101]], "relaxed_in": "r²SCAN+rVV10", "starting_structure": "a measured one from the Crystallography Open Database"}, "values": {"sites": {"N": {"Vzz_1e21_V_per_m2": -7.57, "asymmetry": 0.32, "Vzz_axis": "at 86° to the line to its nearest atom, an H", "isotope": "14N", "quadrupole_coupling_size_MHz": 3.74, "highest_NQR_line_MHz": 3.11}, "H1": {"Vzz_1e21_V_per_m2": 3.08, "asymmetry": 0.13, "isotope": "2H", "quadrupole_coupling_size_MHz": 0.213, "highest_NQR_line_MHz": 0.167}, "H2": {"Vzz_1e21_V_per_m2": 2.7, "asymmetry": 0.04, "isotope": "2H", "quadrupole_coupling_size_MHz": 0.186, "highest_NQR_line_MHz": 0.141}, "H3": {"Vzz_1e21_V_per_m2": 2.8, "asymmetry": 0.04, "isotope": "2H", "quadrupole_coupling_size_MHz": 0.194, "highest_NQR_line_MHz": 0.147}, "H4": {"Vzz_1e21_V_per_m2": 2.73, "asymmetry": 0.07, "isotope": "2H", "quadrupole_coupling_size_MHz": 0.189, "highest_NQR_line_MHz": 0.145}, "H5": {"Vzz_1e21_V_per_m2": 3.27, "asymmetry": 0.2, "isotope": "2H", "quadrupole_coupling_size_MHz": 0.226, "highest_NQR_line_MHz": 0.181}, "H6": {"Vzz_1e21_V_per_m2": 2.62, "asymmetry": 0.06, "isotope": "2H", "quadrupole_coupling_size_MHz": 0.181, "highest_NQR_line_MHz": 0.138}, "H7": {"Vzz_1e21_V_per_m2": 2.77, "asymmetry": 0.04, "isotope": "2H", "quadrupole_coupling_size_MHz": 0.191, "highest_NQR_line_MHz": 0.145}, "H8": {"Vzz_1e21_V_per_m2": 3.06, "asymmetry": 0.14, "isotope": "2H", "quadrupole_coupling_size_MHz": 0.211, "highest_NQR_line_MHz": 0.166}, "Sm": {"Vzz_1e21_V_per_m2": null}, "C1": {"Vzz_1e21_V_per_m2": 4.0, "asymmetry": 0.46}, "C2": {"Vzz_1e21_V_per_m2": 2.71, "asymmetry": 0.48}, "C3": {"Vzz_1e21_V_per_m2": 4.21, "asymmetry": 0.37}, "C4": {"Vzz_1e21_V_per_m2": 1.0, "asymmetry": 0.13}, "O1": {"Vzz_1e21_V_per_m2": -11.8, "asymmetry": 0.56, "isotope": "17O", "quadrupole_coupling_size_MHz": 7.32, "highest_NQR_line_MHz": 2.08}, "O2": {"Vzz_1e21_V_per_m2": -10.7, "asymmetry": 0.74, "isotope": "17O", "quadrupole_coupling_size_MHz": 6.65, "highest_NQR_line_MHz": 1.84}, "O3": {"Vzz_1e21_V_per_m2": -12.7, "asymmetry": 0.74, "isotope": "17O", "quadrupole_coupling_size_MHz": 7.86, "highest_NQR_line_MHz": 2.17}, "O4": {"Vzz_1e21_V_per_m2": -13.6, "asymmetry": 0.49, "isotope": "17O", "quadrupole_coupling_size_MHz": 8.43, "highest_NQR_line_MHz": 2.42}}}, "ground_state": {"method": "r²SCAN+rVV10", "program": "our DFT code", "energy_above_hull_meV_per_atom": 89, "magnetic_order_without_4f_moments": "none"}, "notes_on_the_results": {"notes": ["In 10²¹ V/m², Vzz comes out as −1.99 (asymmetry 0.00) at Sm. That isn't given as a value, since the 4f electrons are frozen as a round shell, which leaves out their own gradient.", "By Löwdin's projections, N's p orbital along the axis of Vzz holds 1.61 electrons, and the two across it 1.23 each on average. These counts move charge from anions to cations, so they compare only between sites with like neighbours, and to about 0.03 electron. In our tests such counts followed large changes of a gradient, but not always those of about 10%.", "The remaining notes are on the crystal's structure and ground state.", "Its volume ends 7% smaller than in the measured structure from which it began. The calculation leaves out thermal and zero-point expansion."]}, "run_times": {"this_property": ["Our DFT code, r²SCAN+rVV10 single point with electric field gradients (52 atoms, 112 k-points): 23 s on 16 vCPUs (Intel Xeon).", "Our DFT code, r²SCAN+rVV10 single point (52 atoms, 112 k-points): 41 s on 16 vCPUs (Intel Xeon).", "Together these used 17 vCPU-minutes."]}}